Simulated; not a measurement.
{"formula": "Fr2TlNbO4", "space_group": "I-4", "property": "spin–orbit splittings at the band edges", "method": {"name": "r²SCAN with spin–orbit coupling", "program": "dft", "known_error": "In our tests on 11 semiconductors with no atom heavier than tellurium, r²SCAN's split-off energies were typically 5% under the measured ones (in Carrier and Wei, arXiv:cond-mat/0403409), while its gaps are usually too narrow, and its spin splittings have had only one test against measurement (Sakano et al., arXiv:1205.3005)."}, "notes": ["The bands, and so the gap, were made self-consistent with spin–orbit coupling, with no atom moved.", "Coordinates of k are in the reciprocal axes of the conventional cell.", "The remaining notes are on the crystal's structure and ground state.", "Nearly all the compounds of Fr from which the hull is built are copies of like elements' compounds, so a missing competing phase is likelier than usual.", "The gap in r²SCAN is typically 20 to 30% too narrow, by our tests.", "With spin–orbit coupling a gap in r²SCAN is usually too narrow, so it needn't be nearer the real one than the gap without."], "structure": {"cell": {"a": 7.002, "c": 8.201}, "sites": [["Fr", "2a", 0, 0, 0], ["Fr", "2c", 0, 0.5, 0.25], ["Tl", "2b", 0, 0, 0.5], ["Nb", "2d", 0, 0.5, 0.75], ["O", "8g", 0.1328, 0.327, 0.6208]], "relaxed_in": "r²SCAN", "starting_structure": "a guess, made by putting other elements into another crystal's structure, with its cell estimated from like compounds, by learned potentials and a fit to DFT's volumes"}, "values": {"r²SCAN_gap_without_the_coupling_eV": 2.86, "r²SCAN_gap_with_the_coupling_eV": 2.75, "valence_top_at": "near k = (0.22, 0.36, 0)", "conduction_bottom_at": "near k = (0.01, 0.02, 0.49)", "valence_spin_splitting_meV": 36, "conduction_spin_splitting_meV": 5}, "ground_state": {"method": "r²SCAN", "program": "dft", "energy_above_hull_meV_per_atom": 46, "magnetic_order": "none"}, "notes_on_the_results": {"notes": ["Without the coupling, neither edge is a threefold level that lies clear of the other bands, so no split-off energy is given.", "Spins at the valence edge: the band's two branches lie 36 meV apart. The edge is a valley away from the k-points at which time reversal makes them meet, so it has no linear coefficient. Of such points the band comes nearest to the edge at the zone-boundary point k = (0.5, 0.5, 0), 60 meV lower, near which its branches part by 2αk, with α of 0.21 eV Å along [1 0 0] and next to nothing across it.", "Spins at the conduction edge: the band's two branches lie 4.7 meV apart. The edge is a valley away from the k-points at which time reversal makes them meet, so it has no linear coefficient. Of such points the band comes nearest to the edge at the zone-boundary point k = (0.5, 0, 0.5), 369 meV higher, near which its branches part by 2αk, with α of 0.37 eV Å roughly along [3 2 −3], 0.21 roughly along [2 −2 1], and 0.09 at right angles to both."]}, "run_times": {"this_property": ["r²SCAN+SOC single point with band energies (8 atoms, 4×4×4 k-mesh, with a search for the band edges over many further k-points): 2.5 min on 16 vCPUs (Intel Xeon)."]}}